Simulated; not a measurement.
{"material": "amorphous Bi₅₉Hf₂₂Nb₁₉ oxide", "family": "optical oxide films and glasses", "design": {"base": "Bi", "second": "Hf", "second_percent": 22, "third": "Nb", "third_percent": 19, "fourth": null, "fourth_percent": 0}, "nominal_atomic_percent": {"Bi": 21.07, "Hf": 7.86, "Nb": 6.79, "O": 64.29}, "method": "The learned potential PET-MAD-S 1.6 cooled 6 melts of about 101 atoms (starting temperature 3600 to 4300 K) at 80 to 94 K/ps, with its pressure corrected to DFT's, to 45% of their starting temperature, and then to 300 K in a few ps. r²SCAN+rVV10 then relaxed each glass's atoms and volume at 0 K. Springs kept the hot anions from pairing. So fast a quench leaves more disorder than a real glass has, and the composition may really crystallise or unmix. VASP then calculated the cells in r²SCAN+rVV10 at one k-point, without spin. A cell counts as relaxed if no force is over 0.15 eV/Å. A learned potential proposes how the ions follow a strain or a field, and directions in which it slides are pinned. That can leave one cell's modulus a fifth too high. The moduli are Voigt's averages, an upper bound. Neighbours are counted within 1.32 times the cation's usual distance to its three nearest anions, and their means are over the cations. The mean bond length averages each kind of bond's median. The formation energy is from the elements' crystals and molecules, whose runs had their own cutoff and k-meshes, with no correction. The electrons' responses are plain r²SCAN's. ε∞ and the Born charges are from our DFT code, by perturbation theory on a 3×3×3 mesh, and the ions' part of κ from its r²SCAN+rVV10 forces at one k-point. For the charges and the ions' part, our DFT code first relaxed each cell's atoms and volume again, in r²SCAN+rVV10. ε∞, the other values and any relaxed structure shown are of the cells as VASP had relaxed them. The spectrum is VASP's, of independent electrons on a 2×2×2 mesh, with the empty bands raised by HSE06's shift. Tauc's line is fitted where α is 30,000 to 200,000 per cm, and no gap is given where it ends well below the cells' lowest transitions. The index is at 633 nm, from our DFT code's ε∞, with that spectrum's dispersion.", "check_against_measurements": {"summary": "Against measurements on dense films and bulk glasses of oxides and oxynitrides, this method's mean error, and its root-mean-square error in a change, were: density 1% low and 5% (45 cases); Young's modulus 18% low and 21% (29 cases); index 1% high and 3% (34 cases); dielectric constant κ 3% low and 37% (76 cases); Tauc gap 13% low and 23% (31 cases, and 1 with no value). Over amorphous materials of all sorts, they were 1% high and 2% for 50 bond lengths, and 1% high and 13% for 53 coordination numbers. No formation energy or thermal conductivity was compared. Those cases had ε∞, the Born charges and the forces from VASP, so the index and κ with our DFT code's haven't been compared with measurements.", "properties": {"density": {"bar": "met", "least_change_taken_as_resolved": "12%"}, "Young's modulus": {"bar": "missed, with an error in a change of 21% (23% among films), against a bar of 11% and 64% for predicting no change", "least_change_taken_as_resolved": "26%"}, "refractive index": {"bar": "missed, with an error in a change of 4.1% among films, against a bar of 3.5% and 19% for predicting no change", "least_change_taken_as_resolved": "7%"}, "dielectric constant κ": {"bar": "missed, with an error in a change of 37% (45% among films), against a bar of 15% and 90% for predicting no change", "least_change_taken_as_resolved": "57%"}, "Tauc gap": {"bar": "missed, with an error in a change of 23%, against a bar of 9% and 39% for predicting no change", "least_change_taken_as_resolved": "26%"}, "mean bond length": {"bar": "missed, with an error in a change of 2.7% among films, against a bar of 2% and 22% for predicting no change", "least_change_taken_as_resolved": "4%"}, "mean coordination number": {"bar": "missed, with an error in a change of 13% (15% among films), against a bar of 10% and 69% for predicting no change", "least_change_taken_as_resolved": "17%"}}}, "density_g_per_cm3": {"mean": 7.996, "standard_error": 0.041, "cells": 6}, "youngs_modulus_gpa": {"mean": 64.461, "standard_error": 2.851, "cells": 6}, "refractive_index": {"mean": 2.31, "standard_error": 0.017, "cells": 4}, "static_dielectric_constant": {"mean": 30.461, "standard_error": 4.037, "cells": 4}, "tauc_gap_ev": {"mean": 3.625, "standard_error": 0.079, "cells": 4}, "mean_coordination": {"mean": 5.616, "standard_error": 0.061, "cells": 6}, "mean_bond_length_angstrom": {"mean": 2.192, "standard_error": 0.003, "cells": 6}, "formation_energy_ev_per_atom": {"mean": -2.271, "standard_error": 0.008, "cells": 6}, "reuss_lower_bound_on_youngs_modulus_gpa": 56.524, "neighbours": {"Bi": {"O": {"number": 5.441, "median_distance_angstrom": 2.311}}, "Hf": {"O": {"number": 6.271, "median_distance_angstrom": 2.105}}, "Nb": {"O": {"number": 5.39, "median_distance_angstrom": 1.94}}, "O": {"Bi": {"number": 1.776, "median_distance_angstrom": 2.311}, "Hf": {"number": 0.774, "median_distance_angstrom": 2.105}, "Nb": {"number": 0.568, "median_distance_angstrom": 1.94}}}, "spectrum": {"note": "Near and below the gap it includes the defect states that so fast a quench leaves.", "photon_energy_ev": [2.6, 3.1, 3.6, 4.1, 4.6, 5.1, 5.6, 6.1, 6.6], "epsilon_2": [0.0, 0.0, 0.04, 0.645, 2.183, 3.729, 5.114, 6.208, 6.832]}, "notes_on_the_results": {"remarks": ["Cell 4's response to a field is kept, but is doubtful. Our DFT code's relaxation rearranged it, moving an atom by 1.1 Å, so the ions' part of its κ is of a different structure from its other values.", "HSE06's highest filled and lowest empty levels at Γ, which may be a defect's, lie 3.82, 3.61, 3.61, 3.52 eV apart in the cells. It puts the six levels on each side of the gap 0.79 eV further apart, on average, than r²SCAN does.", "Tauc's line is fitted to the cells' mean r²SCAN spectrum of independent electrons, raised by that much, where α is 30,000 to 200,000 cm⁻¹. α first reaches 10,000 cm⁻¹ at 3.85 eV and 100,000 cm⁻¹ at 4.40 eV.", "The cells' own indices are 2.295, 2.361, 2.286, 2.298, and those cells' mean density is 7.997 g/cm³."]}, "run_times": ["r²SCAN response to a field in our DFT code, 8 runs (100 to 101 atoms): 37 to 49 s each on one H100.", "r²SCAN+rVV10 relaxation in our DFT code, 4 runs (100 to 101 atoms): 85 to 472 s each on 8 vCPUs (AMD EPYC, Intel Xeon).", "r²SCAN+rVV10 force constants in our DFT code, along moves proposed by the learned potential PET-MAD-S 1.6, 4 runs (100 to 101 atoms): 167 to 619 s each on 8 vCPUs (AMD EPYC, Intel Xeon)."]}